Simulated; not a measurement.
{"formula": "CaGeO3", "space_group": "P-1", "property": "point defect", "of": {"defect": "Ca on Ge's site", "site": ["Ge", "2i", 0.4786, 0.4427, 0.8093]}, "method": {"name": "r²SCAN supercell at one k-point, searched from several starting structures in PBEsol, corrected for its size, and set against HSE06's band edges", "program": "VASP 6.6.1, with our DFT code for the band edges and the permittivity, and pydefect 0.10.1 for the correction"}, "notes": ["Only the nearest neighbours are listed, so longer bonds may be left out.", "The remaining notes are on the crystal's structure and ground state.", "A crystal with this formula and space group has been made, but this one began from another, predicted structure, and needn't have the same arrangement of atoms.", "The gap in r²SCAN is typically 20 to 30% too narrow, by our tests."], "caution": "Some of these results are doubtful; see the notes after them.", "structure": {"cell": {"a": 6.835, "b": 6.846, "c": 9.399, "alpha": 84.84, "beta": 70.65, "gamma": 77.32}, "sites": [["Ca", "2i", 0.0652, 0.4325, 0.1678], ["Ca", "2i", 0.2436, 0.2746, 0.4924], ["Ca", "2i", 0.2821, 0.8932, 0.8681], ["Ge", "2i", 0.1505, 0.9091, 0.2162], ["Ge", "2i", 0.2781, 0.7748, 0.4965], ["Ge", "2i", 0.4786, 0.4427, 0.8093], ["O", "2i", 0.0288, 0.2451, 0.7408], ["O", "2i", 0.0905, 0.1015, 0.0964], ["O", "2i", 0.0947, 0.6247, 0.5651], ["O", "2i", 0.1984, 0.9793, 0.3776], ["O", "2i", 0.2246, 0.5455, 0.9171], ["O", "2i", 0.3617, 0.8837, 0.6165], ["O", "2i", 0.3737, 0.3717, 0.2286], ["O", "2i", 0.4096, 0.7788, 0.104], ["O", "2i", 0.4803, 0.358, 0.634]], "relaxed_in": "r²SCAN", "starting_structure": "a calculated one from the Alexandria database"}, "values": {"stable_charges": null, "transition_levels": null, "formation_energy_with_fermi_level_at_valence_band_top_eV": null, "formation_energy_with_fermi_level_in_mid_gap_eV": null}, "ground_state": {"method": "r²SCAN", "program": "our DFT code", "energy_above_hull_meV_per_atom": 21, "magnetic_order": "none"}, "notes_on_the_results": {"notes": ["Charges from +2 to −2 were calculated, in a supercell of 90 atoms whose images lie 10.7 Å apart. There, at one mean-value k-point, away from Γ, VASP relaxed 20 defect structures with PBEsol, and then, with r²SCAN, the best at each charge that the defect held. A relaxation stops, often at its first step in the second functional, once it is predicted to gain under 4 meV more in the first or 8 meV in the second, and that gain is counted. One that runs out of steps may have up to 50 meV left. The size correction (after Kumagai and Oba) uses a static permittivity of 8.3 to 14.5 by axis. Of three sites it is on the one that is lowest at a charge of −2, by 0.28 and 0.38 eV in PBEsol. Its other charges were started only there, and on another site its levels may differ.", "The band edges are HSE06's, by our DFT code, 5.2 eV apart. Aligned by the mean electrostatic potential, HSE06's valence-band top lies 0.78 eV below r²SCAN's, and its conduction-band bottom 0.32 eV above r²SCAN's, whose gap is 4.13 eV with the supercell's settings. Unless it is said below, a deep level stays put while those edges move, so its depth changes by that edge's shift.", "The defect's levels aren't settled, since at a charge of +2 and −1 a run didn't finish or didn't settle.", "The study goes on without counting those runs of the defect, so none of the numbers below is settled. As the Fermi level rises through the gap, the defect's charge goes from +1 to −1, then −2. (+1/−1) isn't settled: it comes out 2.00 eV above the valence-band top and 3.22 eV below the conduction-band bottom, but would move towards the trapped hole's level by as much as that one is too deep, divided by its change of charge. The crossing (+1/−2) doesn't depend on that, and lies 2.34 eV above the valence-band top. (−1/−2) lies 3.02 eV above the valence-band top and 2.20 eV below the conduction-band bottom: its hole traps itself on a single O (one with 4 Ca neighbours). That comes from the closed shell's own orbital, counted from the band edge, which avoids the self-interaction that spreads such a carrier. This level moves with that edge, so HSE06's shift is no part of its depth.", "At a charge of −2, it has 4 O at 2.11 to 2.26 Å, where Ge had 4 O at 1.72 to 1.80 Å, and lies 0.3 Å off the site, and one O atom has moved 0.8 Å away from the defect's site. At a charge of +1, with one unpaired electron and 93% of the atoms' spin on two O, it has 5 O at 2.15 to 2.40 Å, where Ge had 4 O at 1.72 to 1.80 Å, and lies 1.4 Å off the site, and one O atom has moved 1.3 Å off its site, and two O have formed a bond of 1.37 Å. At a charge of −1 the defect has the trapped hole. 83% of its orbital is on one O, with 8% on one Ca nearby. The O's 4 bonds to Ca, of 2.18 to 2.28 Å, lengthen by between 0.03 and 0.22 Å.", "Formation energy, not settled: 3.84 eV with the Fermi level in mid-gap (2.45 eV at the valence-band top and −0.97 eV at the conduction-band bottom), under the conditions of growth that favour the defect most, with chemical potentials, counted from the elements at 0 K, of −5.89 eV for Ca and −3.45 eV for Ge, in equilibrium with O₂ gas at 1000 K and 1 bar, solid CaGe₂O₅ from the Materials Project and solid Ca₂GeO₄ from the Materials Project. Under the conditions that favour it least, it costs 1.72 eV more. Where the energy is below zero, the defect would form until it had moved the Fermi level. These energies put the crystal 12 meV per atom above its competing phases of other formulas, which is within the functional's error, so it is taken as level with them, which narrows the chemical potentials' range or fixes them.", "At a charge of +1 the defect can capture an electron from the conduction-band bottom, which frees 2.97 eV. Its luminescence isn't settled, since its levels aren't, so these numbers are only for information. The atoms then move, by 4.8 amu^½ Å in mass-weighted distance, and give 1.62 eV to phonons, so the emission peaks at 1.35 eV. Of that relaxation, 0.42 eV is the correction for the cell's size, mostly for the ions' polarisation beyond it. The motion and its forces are only those within the cell. By the forces that set off that motion, the phonons' mean energy is 76 meV, and so the Huang–Rhys factor is 21. That makes the band 0.83 eV wide at half its height in the cold, and 0.87 eV at 300 K. The two states' parabolas cross 0.28 eV up, which is the classical barrier to capture without light. Any error in HSE06's gap passes into these energies. This capture is at the level (+1/0), 2.25 eV above the valence-band top and 2.97 eV below the conduction-band bottom. That isn't among the levels above, since the state at a charge of 0 misses being stable by 0.25 eV where it comes nearest. In that state, it has 5 O at 2.18 to 2.47 Å, where Ge had 4 O at 1.72 to 1.80 Å, and lies 1.1 Å off the site, and one O atom has moved 1.1 Å off its site, and two O have formed a bond of 1.51 Å.", "At a charge of +2 at least one starting structure didn't settle, or rearranged the whole cell, and is left out.", "These further numbers aren't settled. A state at a charge of +2 isn't counted, since this method can't put a further, loosely held hole on the same footing as the trapped first one. If it is counted, then by r²SCAN's own states, at +2, +1, 0 and −2, without the trapped one, (+2/+1) lies 0.25 eV above the valence-band top.", "The remaining notes are on the crystal's structure and ground state.", "The crystal lies 21 meV per atom above another structure of this formula, one from the Materials Project in space group I4_1/a."], "on_the_method": {"known_error": "This sort of defect wasn't checked systematically, but donors' levels deeper than 0.1 eV were 0.4 eV from measured ones on average, and anion vacancies' 0.6 eV; formation energies were 0.5 eV off for Schottky and Frenkel pairs, nearly all in halides, and a like calculation of neutral oxygen vacancies was 0.8 eV off."}}, "run_times": {"this_property": ["Our DFT code, r²SCAN single point (30 atoms, 24 k-points): 34 s on 4 vCPUs (Intel Xeon).", "Our DFT code, HSE06 single point with band energies (30 atoms, 18 k-points, bands at 3 k-points): 4.2 min on 16 vCPUs (Intel Xeon).", "Our DFT code, r²SCAN single point with band energies (30 atoms, 60 k-points, bands at 4 k-points): 9 s on 16 vCPUs (AMD EPYC).", "Our DFT code, r²SCAN DFPT Γ-point phonons, permittivity and Born charges with their ground state (30 atoms, 24 k-points, further k-points of its own for the field's response): 79 s on 16 vCPUs (AMD EPYC).", "pydefect, finite-size charge corrections, 27 runs: 2 to 4 s each on 4 vCPUs, summing to 70 s.", "Its runs, timed or not, include those on the perfect crystal, and any on an element, but not those behind its hull of competing phases."]}}